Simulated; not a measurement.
{"formula": "LiFe5O8", "space_group": "P4_332", "property": "Bader charges", "method": {"name": "r²SCAN+U (U = 2.5 eV on Fe), with Bader's analysis of the density", "program": "our DFT code", "known_error": "In our tests on over 100 crystals, our DFT code's and VASP's mean charges of an element differed by 0.01 e in the median, and by about 0.3 e at most, in perchlorates, where our DFT code's match a calculation with all the electrons."}, "notes": ["Sites are numbered by element in the order of the structure's list, and are given only where an element's atoms differ by 0.05 e or more.", "A Bader charge is not an oxidation state: in a salt it's usually smaller, and in an alloy it also counts how the atoms share the space.", "Our own script averages the atoms' charges, and gives any maximum of the density on a bond between two like atoms of a non-metal or metalloid to those atoms.", "The remaining notes are on the crystal's structure and ground state.", "In our tests on oxides, the gap in r²SCAN with a U missed measured ones by 0.5 eV on average, and was about as often too wide as too narrow.", "r²SCAN+U can choose the wrong magnetic order, or give one to a crystal that really has none."], "structure": {"cell": {"a": 8.344}, "sites": [["Li", "4a", 0.125, 0.125, 0.125], ["Fe", "8c", 0.4979, 0.4979, 0.4979], ["Fe", "12d", 0.125, 0.6325, 0.6175], ["O", "8c", 0.3655, 0.3655, 0.3655], ["O", "24e", 0.1166, 0.1176, 0.8723]], "relaxed_in": "r²SCAN+U (U = 2.5 eV on Fe)", "starting_structure": "a measured one from the Crystallography Open Database"}, "values": {"mean_charges_e": {"Li": 0.9, "Fe": 1.88, "O": -1.29}, "charges_of_unlike_sites_e": {"Fe1": 1.83, "Fe2": 1.92}, "mean_basin_volumes_Å3": {"Li": 2.9, "Fe": 8.2, "O": 12.7}}, "ground_state": {"method": "r²SCAN+U", "program": "our DFT code", "energy_above_hull_meV_per_atom": 0, "magnetic_order": "ferrimagnetic"}, "run_times": {"this_property": ["Our DFT code, r²SCAN+U single point with Bader charges (56 atoms, 5×5×5 k-mesh, spin-polarised): 3.1 min on 16 vCPUs (Intel Xeon)."]}}